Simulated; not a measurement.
{"formula": "Sr3OS2", "space_group": "P-3m1", "property": "Bader charges", "method": {"name": "r²SCAN, with Bader's analysis of the density", "program": "our DFT code", "known_error": "In our tests on over 100 crystals, our DFT code's and VASP's mean charges of an element differed by 0.01 e in the median, and by about 0.3 e at most, in perchlorates, where our DFT code's match a calculation with all the electrons."}, "notes": ["A Bader charge is not an oxidation state: in a salt it's usually smaller, and in an alloy it also counts how the atoms share the space.", "Our own script averages the atoms' charges, and gives any maximum of the density on a bond between two like atoms of a non-metal or metalloid to those atoms.", "The remaining notes are on the crystal's structure and ground state.", "The gap in r²SCAN is typically 20 to 30% too narrow, by our tests."], "values": {"mean_charges_e": {"Sr": 1.52, "O": -1.55, "S": -1.51}, "mean_basin_volumes_Å3": {"Sr": 18.4, "O": 20.6, "S": 33.3}}, "structure": {"cell": {"a": 4.052, "c": 10.024}, "sites": [["Sr", "1a", 0, 0, 0], ["Sr", "2d", "1/3", "2/3", 0.361], ["O", "1b", 0, 0, 0.5], ["S", "2d", "1/3", "2/3", 0.8193]], "relaxed_in": "r²SCAN", "starting_structure": "a calculated one from the Open Quantum Materials Database"}, "ground_state": {"method": "r²SCAN", "program": "our DFT code", "energy_above_hull_meV_per_atom": 103, "magnetic_order": "none"}, "run_times": {"this_property": ["Our DFT code, r²SCAN single point with Bader charges (6 atoms, 243 k-points): 6 s on 4 vCPUs (AMD EPYC)."]}}